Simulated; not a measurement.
{"formula": "K2Na3Pb", "space_group": "R-3m", "property": "relaxed structure and formation energy", "method": {"name": "r²SCAN", "program": "dft", "known_error": "On alloys and other crystals with few anions or none in our tests, it missed measured formation enthalpies by 0.05 eV per atom and volumes by 1.5% on average. Its competing phases and elements may have used any of our builds. Put on one zero, their energies agreed within 0.13 meV per atom in nine of ten, but about one magnetic run in fifty ended in another state."}, "notes": ["A learned potential took the relaxation's first steps, and DFT finished it. No distortion of lower symmetry was looked for, except any that an order of spins or orbitals brings, so the crystal may be unstable against one.", "The hull is built from a list of measured and predicted phases of these elements, in the same method. Most of those were relaxed by a learned potential and then loosely by DFT, which in a few left the potential's cell as it was.", "Without spin–orbit coupling, which lowers free atoms of Tl, Pb, Bi and Po, the cohesive energy is too high.", "The states at the Fermi level are averaged over about 0.1 eV.", "The formation energy is relative to bcc K, bcc Na and fcc Pb.", "Our list of phases has no other structure of this formula, so none was compared."], "values": {"formation_energy_eV_per_atom": -0.132, "energy_above_hull_meV_per_atom": 33, "cohesive_energy_eV_per_atom": 1.42, "band_gap_eV": 0.0, "states_at_fermi_level_per_eV_per_atom": 0.39, "unenhanced_sommerfeld_coefficient_mJ_per_K2_per_mol_of_atoms": 0.93, "density_g_per_cm3": 2.46, "volume_Å3_per_atom": 39.85, "magnetic_order": "none", "formation_energy_with_spin_orbit_eV_per_atom": -0.141, "band_gap_with_spin_orbit_eV": 0.0, "states_at_fermi_level_with_spin_orbit_per_eV_per_atom": 0.47, "dimensions_of_bonding": 3, "is_polar": false, "nearest_neighbours_Å": {"Na–Pb": 3.44, "K–Na": 3.92}, "neighbours": {"K": "9 Na (3 at 3.92 and 6 at 4.15 Å), 3 Pb at 4.12 Å and 4 K (3 at 4.24 and 1 at 4.36 Å)", "Na": "2 Pb at 3.44 Å, 4 Na at 3.53 Å and 6 K (2 at 3.92 and 4 at 4.15 Å)", "Pb": "6 Na at 3.44 Å and 6 K at 4.12 Å [icosahedron]"}, "lowest_mixture_of_other_formulas": [{"formula": "KNa3Pb", "space_group": "Cmcm", "share_of_atoms": 0.833, "formation_energy_eV_per_atom": -0.197, "structure_is_from": "Alexandria"}, {"formula": "K", "share_of_atoms": 0.167}], "energy_above_that_mixture_meV_per_atom": 33}, "structure": {"cell": {"a": 7.066, "c": 16.588}, "sites": [["K", "6c", 0, 0, 0.3686], ["Na", "9d", 0.5, 0, 0.5], ["Pb", "3a", 0, 0, 0]], "relaxed_in": "r²SCAN", "before_relaxation": {"source": "a calculated one from the Alexandria database", "space_group": "R-3m", "cell": {"a": 7.045, "c": 16.682}, "sites": [["K", "6c", 0, 0, 0.3697], ["Na", "9d", 0.5, 0, 0.5], ["Pb", "3a", 0, 0, 0]]}}, "notes_on_the_results": {"notes": ["The values with spin–orbit coupling rest on a further run, with no atom moved. All the others leave it out. The coupling's change in the states at the Fermi level is only rough, above all near a band's edge, since its tetrahedra aren't corrected for the bands' curvature.", "The relaxed crystal is itself among the listed phases, one from Alexandria.", "Weak moments appear on a coarse mesh of k-points, but the finest leaves only a net 0.11 μB in its cell of 6 atoms, which counts as a trace."]}, "run_times": {"relaxation_and_ground_state": ["The learned potential PET-MAD, first guess at the structure, which DFT may not use (6 atoms): 18 s on 4 vCPUs (Intel Xeon).", "r²SCAN single point, 4 runs (6 atoms): from 7 s (5×5×5 k-mesh, light settings) to 17 s (50 k-points, spin-polarised) on 4 vCPUs (Intel Xeon), summing to 47 s.", "r²SCAN relaxation, 2 runs (6 atoms, spin-polarised): 16 s (243 k-points, 5 steps) and 20 s (7×7×7 k-mesh, 4 steps) on 16 vCPUs (Intel Xeon).", "r²SCAN single point with band energies (6 atoms, 6×6×6 k-mesh, bands at 111 k-points): 19 s on 4 vCPUs (Intel Xeon).", "r²SCAN single point with density of states (6 atoms, 80 k-points, 640-point k-mesh for the density of states): 12 s on 4 vCPUs (Intel Xeon).", "r²SCAN+SOC single point with density of states (6 atoms, 80 k-points, 640-point k-mesh for the density of states): 11 s on 16 vCPUs (Intel Xeon).", "Together these used 19 vCPU-minutes."]}}